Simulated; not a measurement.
{"formula": "Cu2Ga2Se3S", "space_group": "C2", "property": "doping limits", "method": {"name": "r²SCAN supercells of the charged native defects, at one k-point, corrected for their size, and set against HSE06's band edges", "program": "VASP 6.6.1, with our DFT code for the band edges and the permittivity, and pydefect 0.10.1 for the correction", "known_error": "Where two crystals' limits differed by 0.75 eV or more, the one with the lower value had reached the higher measured carrier density in 26 of 26 p-type pairs, mostly against three oxides, and 36 of 47 n-type ones, and in wide gaps the limits can be too hopeful by 0.7 eV or more."}, "notes": ["The limits are from vacancies of Cu, Ga, Se and S; interstitial Cu, Ga, Se and S; the antisites S on Cu, S on Ga, Se on Cu, Se on Ga, Cu on S, Cu on Se, Ga on S, Ga on Se, Ga on Cu and Cu on Ga. Net charges are in brackets, with any spin. With its electrons paired, each is taken at its usual charges, or, if it has none, at growing charges of both signs, up to one that is too great for it, and beyond 4 only as far as its ions' full charges lead. Unpaired electrons are tried where one of those states has a level for them. A listed state needn't be the defect's stable one anywhere in the gap, and at a high charge may include carriers that the host traps beside it. The supercell has 48 atoms, and its images lie 10.3 Å apart. There, at one mean-value k-point, away from Γ, VASP relaxed 108 defect structures with PBEsol, and then, with r²SCAN, each defect's best at each charge that it held. A relaxation stops, often at its first step in the second functional, once it is predicted to gain under 4 meV more in the first or 8 meV in the second, and that gain is counted. One that runs out of steps may have up to 50 meV left. The size correction (after Kumagai and Oba) uses a static permittivity of 11.0 to 11.8 by axis.", "A limit is the Fermi level at which the first of these native defects costs nothing, and says nothing of whether a dopant dissolves or is shallow.", "The remaining notes are on the crystal's structure and ground state.", "r²SCAN puts Cu's and Ag's filled d levels too high, so such a compound's gap is typically 0.6 to 1.1 eV too narrow, and can close."], "values": {"host_band_gap_eV": 1.54, "p_type_limit_above_valence_band_eV": -0.28, "n_type_limit_below_conduction_band_eV": 0.51, "growth_for_these_limits": "the best for each doping"}, "structure": {"cell": {"a": 12.236, "b": 5.542, "c": 5.526, "beta": 116.53}, "sites": [["Cu", "4c", 0.1177, 0, 0.8518], ["Ga", "4c", 0.1232, 0.4804, 0.3787], ["Se", "2a", 0, 0.7396, 0], ["Se", "4c", 0.2502, 0.735, 0.7568], ["S", "2b", 0, 0.2409, 0.5]], "relaxed_in": "r²SCAN", "starting_structure": "a calculated one from the Open Quantum Materials Database"}, "ground_state": {"method": "r²SCAN", "program": "our DFT code", "energy_above_hull_meV_per_atom": 4, "magnetic_order": "none"}, "notes_on_the_results": {"notes": ["Aligned by the mean electrostatic potential, HSE06's valence-band top lies 0.61 eV below r²SCAN's, and its conduction-band bottom 0.20 eV above r²SCAN's, whose gap is 0.73 eV with the supercell's settings. The chemical potentials are bounded by the crystal's competing phases, calculated in our DFT code with r²SCAN at 0 K. Any lower form of its own formula is ignored. These energies put the crystal 4 meV per atom above its competing phases of other formulas, which is within the functional's error, so it is taken as level with them, which narrows the chemical potentials' range or fixes them.", "p-type limit: −0.28 eV, counted from the valence-band top into the gap, and so inside the band. Only with the Fermi level there would Ga on Cu (2+) cost nothing. By HSE06's edges that is too near the edge to tell whether p-type doping is hindered. This is with chemical potentials, counted from the elements at 0 K, of −0.48 eV for Cu, −1.82 eV for Ga, 0.00 eV for Se and −0.27 eV for S, in equilibrium with elemental Se, solid CuGaS₂ from the Materials Project, solid CuGaSe₂ from the Materials Project and solid Cu₂GaSe₃ from OQMD. The limit depends on how stable solid Cu₂GaSe₃ really is, for which only a predicted structure was used.", "In that growth, with the Fermi level at the valence-band top, the formation energies, in the order in which the donors would pin it, are 0.56 eV for Ga on Cu (2+), 3.22 eV for interstitial Ga (3+), 2.42 eV for the Se vacancy (2+), 1.25 eV for interstitial Cu (+), 1.32 eV for Se on Ga (+), 3.16 eV for interstitial Ga (2+, spin 1/2), 1.77 eV for Se on Cu (+), 1.83 eV for Ga on Cu (+, spin 1/2), 6.09 eV for Ga on Se (3+), 2.10 eV for S on Ga (+), 2.22 eV for S on Cu (+), 5.31 eV for Ga on Se (2+, spin 1/2), 2.71 eV for Cu on S (+), 3.47 eV for interstitial Ga (+), 3.49 eV for the Se vacancy (+, spin 1/2), 3.73 eV for Ga on S (+), 4.05 eV for Cu on Se (+) and 4.84 eV for Ga on Se (+). Where a defect costs more at a greater charge, by these energies it never takes that charge with the Fermi level in the gap. Ga on Cu (2+) has 1 S at 2.34 Å and 3 Se at 2.42 Å, where Cu had 1 S at 2.27 Å and 3 Se at 2.42 Å.", "n-type limit: 0.51 eV, counted from the conduction-band bottom into the gap. With the Fermi level there, the Cu vacancy (−) and Cu on Ga (2−) cost nothing. This is with chemical potentials, counted from the elements at 0 K, of 0.00 eV for Cu, −1.28 eV for Ga, −0.51 eV for Se and −0.79 eV for S, in equilibrium with elemental Cu, solid CuGaS₂ from the Materials Project and solid CuGaSe₂ from the Materials Project.", "In that growth, with the Fermi level at the conduction-band bottom, the formation energies, in the order in which the acceptors would pin it, are −0.51 eV for the Cu vacancy (−), −1.03 eV for Cu on Ga (2−), −0.23 eV for the Ga vacancy (3−), −0.06 eV for Cu on Ga (−, spin 1/2), 0.56 eV for the Ga vacancy (2−, spin 1/2), 1.59 eV for the S vacancy (2−), 1.76 eV for the Se vacancy (2−), 3.19 eV for Cu on Se (3−), 3.35 eV for Cu on S (3−), 2.96 eV for Cu on S (2−, spin 1/2), 4.60 eV for Ga on Se (3−), 4.63 eV for Ga on S (3−), 3.10 eV for interstitial S (2−), 1.63 eV for the S vacancy (−, spin 1/2), 3.41 eV for Ga on Se (2−, spin 1/2), 3.50 eV for Ga on S (2−, spin 1/2), 1.83 eV for the Se vacancy (−, spin 1/2), 3.67 eV for interstitial Se (2−), 2.32 eV for Cu on Se (−), 2.42 eV for Cu on S (−), 2.84 eV for interstitial S (−, spin 1/2), 3.01 eV for Ga on Se (−), 3.16 eV for Ga on S (−) and 3.45 eV for interstitial Se (−, spin 1/2). Where a defect costs more at a greater charge, by these energies it never takes that charge with the Fermi level in the gap. Around the Cu vacancy (−), its nearest S (at first 2.27 Å away) moves about 0.05 Å inwards, and its 3 nearest Se (at first 2.42 Å away) move about 0.1 Å inwards.", "The S vacancy (2+), the S vacancy (+), S on Cu (3+), S on Cu (2+), S on Ga (3+), S on Ga (2+), Se on Cu (3+), Se on Cu (2+), Se on Ga (3+), Se on Ga (2+), Cu on S (3+), Cu on S (2+), Cu on Se (3+), Cu on Se (2+), Ga on S (3+), Ga on S (2+), Ga on Se (5+) and Ga on Se (4+) are left out, since each doesn't hold that charge here, and takes electrons from the valence band or from distant atoms. Cu on Se (2−) is left out, since it doesn't hold that charge here, and gives electrons to the conduction band or to distant atoms. Whether a defect holds a charge was tested only in PBEsol or r²SCAN, so a state that is left out might be held with the Fermi level between r²SCAN's band edge and HSE06's. The p-type limit lies beyond r²SCAN's own band edge, so such a state could pin the Fermi level sooner. A hole or an electron in a wide orbital that is made of a band's own states is taken to move with that band's edge from r²SCAN to HSE06. The formation energies above include that change, which is 1.21 eV for Cu on Se (+), 1.21 eV for Ga on Se (+), 2.43 eV for Ga on Se (3+), 1.82 eV for Ga on Se (2+, spin 1/2), 0.61 eV for the Ga vacancy (2−, spin 1/2), 0.61 eV for Cu on Ga (−, spin 1/2), 0.40 eV for Ga on S (3−) and 0.40 eV for Ga on Se (3−)."]}, "run_times": {"this_property": ["Our DFT code, r²SCAN single point (8 atoms, 60 k-points): 14 s on 4 vCPUs (AMD EPYC).", "Our DFT code, HSE06 single point (8 atoms, 5×5×5 k-mesh): 1.7 min on 16 vCPUs (AMD EPYC).", "Our DFT code, r²SCAN single point with band energies (8 atoms, 135 k-points, bands at 4 k-points): 16 s on 4 vCPUs (AMD EPYC).", "Our DFT code, r²SCAN DFPT Γ-point phonons, permittivity and Born charges with their ground state (8 atoms, 245 k-points, further k-points of its own for the field's response): 2.4 min on 16 vCPUs (AMD EPYC).", "pydefect, finite-size charge corrections, 152 runs: 1 to 4 s each on 4 vCPUs, summing to 6.1 min.", "Its runs, timed or not, include those on the perfect crystal, and any on an element, but not those behind its hull of competing phases."]}}